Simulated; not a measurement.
{"formula": "YMnF5", "space_group": "C2/c", "property": "electronic permittivity and Born charges", "method": {"name": "HSE06 perturbation theory, with the ions held, on the structure from r²SCAN+U (U = 1.7 eV on Mn), in its magnetic order", "program": "dft", "known_error": "In our tests of HSE06 on 15 magnetic insulators, beside four in which it gave no value or didn't finish, the electronic permittivity was typically 6% from the measured one, and no crystal's mean error was much over 10%, except in two compounds of Eu, whose values were 20 and 51% too high."}, "notes": ["The indices and the reflectance, at normal incidence, hold well below the gap and above the vibrations, and the polarisability is by Clausius and Mossotti's relation. A single permittivity is a mean over directions, and the single index and the reflectance follow from the mean electronic permittivity. The principal indices are listed lowest first, and the birefringence is their spread.", "Tensors have x along a and y in the plane of a and b, and a Born tensor is that of the atom at its site's listed position, with a row for each direction of the field. An element's sites are numbered in the structure's order.", "The structure's stability wasn't tested in HSE06.", "The remaining notes are on the crystal's structure and ground state.", "In our tests on five chlorides and bromides, the gap in r²SCAN with a U was up to 1.5 eV too narrow. We have tested no fluoride, whose gap may be several eV too narrow.", "r²SCAN+U can choose the wrong magnetic order, or give one to a crystal that really has none."], "structure": {"cell": {"a": 9.132, "b": 6.852, "c": 7.591, "beta": 113.96}, "sites": [["Y", "4e", 0, 0.4493, 0.25], ["Mn", "4a", 0, 0, 0], ["F", "4e", 0, 0.1238, 0.25], ["F", "8f", 0.009, 0.3187, 0.963], ["F", "8f", 0.245, 0.0287, 0.6288]], "relaxed_in": "r²SCAN+U (U = 1.7 eV on Mn)", "starting_structure": "a calculated one from the Alexandria database"}, "values": {"electronic_permittivity": 2.1, "refractive_index": 1.45, "principal_refractive_indices": [1.443, 1.447, 1.46], "birefringence": 0.017, "reflectance_below_the_gap": 0.034, "electronic_polarisability_Å3_per_formula_unit": 6.96, "electronic_permittivity_tensor": [[2.12, 0, 0.02], [0, 2.09, 0], [0.02, 0, 2.09]], "born_charges_e": [{"site": "Y", "mean": 3.58, "tensor": [[3.72, 0, 0.04], [0, 3.39, 0], [0.05, 0, 3.63]]}, {"site": "Mn", "mean": 2.4, "tensor": [[2.44, -0.21, 0.16], [-0.21, 2.5, 0.29], [0.14, 0.22, 2.25]]}, {"site": "F1", "mean": -1.18, "tensor": [[-0.78, 0, 0.29], [0, -1.44, 0], [0.29, 0, -1.31]]}, {"site": "F2", "mean": -1.2, "tensor": [[-0.79, -0.11, 0.3], [-0.07, -1.5, 0.19], [0.3, 0.23, -1.32]]}, {"site": "F3", "mean": -1.2, "tensor": [[-1.91, -0.12, -0.54], [-0.09, -0.72, -0.01], [-0.54, -0.03, -0.96]]}]}, "ground_state": {"method": "r²SCAN+U", "program": "dft", "energy_above_hull_meV_per_atom": 70, "magnetic_order": "antiferromagnetic"}, "run_times": {"this_property": ["HSE06 single point (14 atoms, 15 k-points, spin-polarised): 16 s on 16 vCPUs (AMD EPYC).", "HSE06 DFPT permittivity and Born charges with their ground state (14 atoms, 15 k-points, further k-points of its own for the field's response, spin-polarised): 3.2 min on 16 vCPUs (AMD EPYC).", "Together these used 55 vCPU-minutes."]}}